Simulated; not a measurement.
{"formula": "Mg2In5Ga", "space_group": "Cmcm", "property": "Bader charges", "method": {"name": "r²SCAN, with Bader's analysis of the density", "program": "our DFT code", "known_error": "In our tests on over 100 crystals, our DFT code's and VASP's mean charges of an element differed by 0.01 e in the median, and by about 0.3 e at most, in perchlorates, where our DFT code's match a calculation with all the electrons."}, "notes": ["Sites are numbered by element in the order of the structure's list, and are given only where an element's atoms differ by 0.05 e or more.", "A Bader charge is not an oxidation state: in a salt it's usually smaller, and in an alloy it also counts how the atoms share the space.", "Our own script averages the atoms' charges, and gives any maximum of the density on a bond between two like atoms of a non-metal or metalloid to those atoms.", "Electrons between the atoms, as in an electride, count as an atom's unless the density has a maximum there."], "values": {"mean_charges_e": {"Mg": 1.45, "In": -0.32, "Ga": -1.29}, "charges_of_unlike_sites_e": {"In1": -0.12, "In2": -0.36, "In3": -0.39}, "mean_basin_volumes_Å3": {"Mg": 8.2, "In": 28.8, "Ga": 29.4}}, "structure": {"cell": {"a": 4.357, "b": 10.494, "c": 16.617}, "sites": [["Mg", "8f", 0, 0.2545, 0.1533], ["In", "4c", 0, 0.5573, 0.25], ["In", "8f", 0, 0.0311, 0.6019], ["In", "8f", 0, 0.3504, 0.5293], ["Ga", "4c", 0, 0.84, 0.25]], "relaxed_in": "r²SCAN", "starting_structure": "a calculated one from the Alexandria database"}, "ground_state": {"method": "r²SCAN", "program": "our DFT code", "energy_above_hull_meV_per_atom": 54, "magnetic_order": "none"}, "run_times": {"this_property": ["Our DFT code, r²SCAN single point with Bader charges (16 atoms, 288 k-points): 17 s on 16 vCPUs (AMD EPYC)."]}}